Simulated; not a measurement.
{"formula": "BaCaCdSb2", "space_group": "Cmc2_1", "property": "large polarons", "method": {"name": "r²SCAN+rVV10, by Fröhlich's model and Feynman's solution of it, from the band masses, the Born charges and the vibrations at Γ, with the response to a field in r²SCAN", "program": "dft", "known_error": "In our tests on six simple semiconductors and halides, the electrons' coupling lay within 20% of the value that follows from measurements in five (listed by Devreese, arXiv:cond-mat/0004497) and was half of it in CuCl (whose measured phonon we took from memory), and holes, edges of d or f bands and compounds of Pb, Bi or Po weren't tested."}, "notes": ["Spin–orbit coupling is left out. Where an edge is made of the levels of Sb, other than s levels, it can change that carrier's mass severalfold, and the other values change with the mass.", "Masses are in electron masses, at the polar phonons' energy from each band edge, and α is the Fröhlich coupling. The model leaves out short-range forces, which can trap a carrier whatever its α.", "Here k is in the reciprocal vectors of the cell that is given.", "The remaining notes are on the crystal's structure and ground state.", "Without spin–orbit coupling, a narrow gap in r²SCAN+rVV10 of a compound of Sb, Te, Hg or Tl can be too wide as well as too narrow.", "With spin–orbit coupling a gap in r²SCAN+rVV10 is usually too narrow, so it needn't be nearer the real one than the gap without."], "caution": "Some of these results are doubtful; see the notes after them.", "values": {"electron_frohlich_coupling": 0.677, "electron_polaron_binding_meV": 12, "electron_polaron_mass_m_e": 0.34, "hole_frohlich_coupling": 0.579, "hole_polaron_binding_meV": 11, "hole_polaron_mass_m_e": 0.29, "mean_longitudinal_polar_phonon_meV": 18}, "structure": {"cell": {"a": 4.733, "b": 18.704, "c": 7.415}, "sites": [["Ba", "4a", 0, 0.1978, 0], ["Ca", "4a", 0, 0.0206, 0.3007], ["Cd", "4a", 0, 0.406, 0.132], ["Sb", "4a", 0, 0.1663, 0.5169], ["Sb", "4a", 0, 0.4413, 0.5195]], "relaxed_in": "r²SCAN+rVV10", "starting_structure": "a calculated one from the Open Quantum Materials Database"}, "ground_state": {"method": "r²SCAN+rVV10", "program": "dft", "energy_above_hull_meV_per_atom": 0, "magnetic_order": "none"}, "notes_on_the_results": {"notes": ["ε∞ is 10.56 and ε₀ is 17.7, and 1/ε∞ − 1/ε₀, as a mean over directions, is 0.0383. The longitudinal polar modes that screen most lie between 10 and 24 meV.", "Electrons, at the zone-boundary point k = (0, 1, 0): the conductivity mass is 0.29, and α uses ⟨√m⟩² = 0.38. Summed over the polar modes, α is 0.68, and with a mean phonon of 18 meV the length √(ħ/2mω) is 23.7 Å. The polaron is bound by 12.2 meV, and its mass is 0.34. With the band's anisotropy, the coupling is taken to add to the polaron's mass as α = 0.87 would in a round band. By direction and band, the masses run from about 0.13 to 0.95 or more, so one mass stands for them only roughly.", "Holes, at Γ: the conductivity mass is 0.25, and α uses ⟨√m⟩² = 0.31. Summed over the polar modes, α is 0.58, and with a mean phonon of 18 meV the length √(ħ/2mω) is 25.7 Å. The polaron is bound by 10.7 meV, and its mass is 0.29. With the band's anisotropy, the coupling is taken to add to the polaron's mass as α = 0.81 would in a round band. By direction and band, the masses run from about 0.10 to 0.71 or more, so one mass stands for them only roughly.", "With so narrow a calculated gap, ε∞ and a light band's mass can be far off, and the polarons' values with them."]}, "run_times": {"this_property": ["r²SCAN+rVV10 finite-difference Γ-point phonons with their ground state (10 atoms, 80 k-points): 2.5 min on 16 vCPUs (Intel Xeon).", "r²SCAN DFPT permittivity and Born charges with their ground state (10 atoms, 80 k-points, 270-point k-mesh for the density and further k-points of its own for the field's response): 4.1 min on 16 vCPUs (Intel Xeon).", "r²SCAN+rVV10 single point with band energies, 2 runs (10 atoms, 80 k-points, bands at 56 k-points): 18 to 31 s each on 16 vCPUs (Intel Xeon).", "r²SCAN+rVV10 single point with band energies (10 atoms, 80 k-points, bands at 5 k-points): 28 s on 4 vCPUs (Intel Xeon).", "Together these used 2.0 vCPU-hours."]}}